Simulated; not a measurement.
{"formula": "Ba2CaCrO6", "space_group": "Fm-3m", "property": "band gap", "method": {"name": "HSE06, without phonons or spin–orbit coupling, but for the values that name the coupling", "program": "dft", "known_error": "In our tests on eight compounds of Cr, Fe, Co or Ni without moments, HSE06's gap was always wider than the measured one, by 0.5 to 2.3 eV, about as much as it lay above plain r²SCAN's."}, "values": {"band_gap_eV": 1.65, "gap_type": "indirect", "valence_top_at": "Γ", "conduction_bottom_at": "X", "least_direct_gap_eV": 1.7, "least_direct_gap_at": "X", "band_gap_with_spin_orbit_eV": 1.65}, "structure": {"cell": {"a": 8.208}, "sites": [["Ba", "8c", 0.25, 0.25, 0.25], ["Ca", "4a", 0, 0, 0], ["Cr", "4b", 0.5, 0.5, 0.5], ["O", "24e", 0.2768, 0, 0]], "relaxed_in": "r²SCAN", "starting_structure": "a calculated one from the Open Quantum Materials Database"}, "ground_state": {"method": "r²SCAN", "program": "dft", "energy_above_hull_meV_per_atom": 98, "band_gap_eV": 0.72, "magnetic_order": "none"}, "notes_on_the_results": {"notes": ["Spin–orbit coupling doesn't change the gap in r²SCAN on this structure, and so is taken not to change HSE06's."]}, "run_times": {"this_property": ["HSE06 single point with band energies (10 atoms, 5×5×5 k-mesh, bands at 3 k-points): 11 s on 16 vCPUs (AMD EPYC).", "r²SCAN+SOC single point with band energies (10 atoms, 5×5×5 k-mesh, with a search for the band edges over many further k-points): 8 s on 16 vCPUs (AMD EPYC).", "Together these used 5.1 vCPU-minutes.", "Of these, the runs added for a study of the band edges with spin–orbit coupling (methods run: r²SCAN+SOC) used 2.1 vCPU-minutes.", "A calculation may also rest on runs that weren't added for it."]}}